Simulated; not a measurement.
{"formula": "SnGeSe2", "space_group": "R3m", "property": "refractive index and optical absorption", "method": {"name": "r²SCAN+rVV10 by independent particles, moved to HSE06's gap, without excitons, local fields, phonons or spin–orbit coupling", "program": "dft", "known_error": "In our tests on 54 crystals with direct gaps over 1.2 eV, it missed the refractive index measured below the gap by 3% on average, while Abbe numbers were about a quarter too high, and absorption near the edge was often only half the measured."}, "notes": ["Local fields would lower the index and the absorption most for light polarised perpendicular to its layers. In our tests on four layered semiconductors, that index less the one within the layers was 0.2 to 0.6 too high, so a large birefringence may be half the real one, and a small one many times too small or of the wrong sign.", "Coordinates of k are in the reciprocal axes of the conventional cell."], "caution": "Some of these results are doubtful; see the notes after them.", "values": {"refractive_index_at_long_wavelengths": 3.81, "electronic_permittivity": 14.5, "refractive_index_at_589_nm": 4.25, "refractive_index_at_589_nm_by_polarisation": {"across c": 4.49, "along c": 3.79}, "birefringence_at_long_wavelengths": 0.122, "birefringence_at_589_nm": 0.699, "abbe_number": null, "onset_of_direct_absorption_at_1_per_μm_eV": 1.4, "onset_above_band_gap_eV": 1.16, "onset_of_direct_absorption_at_10_per_μm_eV": 1.53, "direct_absorption_at_589_nm_per_μm": 21, "efficiency_of_an_ideal_solar_cell_0.5_μm_thick_by_direct_absorption_percent": 1.0}, "structure": {"cell": {"a": 3.911, "c": 24.044}, "sites": [["Sn", "3a", 0, 0, 0], ["Ge", "3a", 0, 0, 0.1741], ["Se", "3a", 0, 0, 0.6009], ["Se", "3a", 0, 0, 0.786]], "relaxed_in": "r²SCAN+rVV10", "starting_structure": "a calculated one from the Alexandria database"}, "ground_state": {"method": "r²SCAN+rVV10", "program": "dft", "energy_above_hull_meV_per_atom": 84, "magnetic_order": "none"}, "notes_on_the_results": {"notes": ["Every transition is moved up by 0.16 eV, which makes the least direct gap 1.40 eV, as in HSE06. The band gap in HSE06 is 0.25 eV, and without phonons nothing is absorbed between the two.", "The transition across r²SCAN+rVV10's least direct gap, at a point near k = (0, 0.07, 0.07), is allowed: its Kane energy 2|p|²/m is 3.23 eV, as a mean over polarisations (3.4 across c and 2.9 along c).", "Up to 8 eV, the mean ε₂, smoothed by 0.1 eV, has peaks of 11 at 1.8 eV, 24 at 2.6 eV, 21 at 3.4 eV and 4.7 at 7.4 eV.", "Light of 589 nm lies above the direct gap, so the index there is the real part of a complex one, which we haven't tested and which can change fast with the wavelength. The mean index rises by 1.1705 from 656 to 486 nm, for an Abbe number of 2.8, which doesn't count, since the crystal absorbs at or near those wavelengths.", "Sunlight (AM1.5G) offers 69.0 mA/cm² above the band gap of 0.25 eV, of which a film 500 nm thick on a mirror, with no reflection at its front, absorbs 32.7 by direct transitions. With only the radiative loss of a perfect absorber with that gap, a film's efficiency would be 1.0%. With so indirect a gap a real film also absorbs with a phonon's help, as silicon does, and could be far more efficient.", "Spin–orbit coupling, which is left out, narrows the least direct gap by 0.18 eV, and may move the onsets by as much. A solar cell's efficiency could be far from this one.", "The onsets share the error of HSE06's gap. In our tests on 27 semiconductors to which it gave under 1 eV, HSE06 missed the measured gap by 0.2 eV on average.", "The remaining notes are on the crystal's structure and ground state.", "Another structure of this formula, one from the Materials Project in space group Pmc2_1, lies 62 meV per atom below the crystal.", "In r²SCAN+rVV10, a gap as narrow as this crystal's is often half the real one, or less."]}, "run_times": {"this_property": ["HSE06 single point with band energies (4 atoms, 196 k-points, bands at 7 k-points): 60 s on 16 vCPUs (Intel Xeon).", "r²SCAN+rVV10 single point with independent-particle optics (4 atoms, 432 k-points, 50 bands, k·p interpolation between the k-points): 33 s on 4 vCPUs (Intel Xeon).", "r²SCAN+rVV10 single point with independent-particle optics (4 atoms, 432 k-points, 1 k-point for the optics, 7 empty bands): 26 s on 4 vCPUs (Intel Xeon).", "Together these used 20 vCPU-minutes."]}}